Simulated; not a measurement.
{"formula": "CsScSiS4", "space_group": "P2_1/m", "property": "effective masses", "method": {"name": "r²SCAN+rVV10 without spin–orbit coupling or phonons, as the bare bands' conductivity masses, averaged over each edge's carriers at 300 K", "program": "The DFT code and BoltzTraP2 26.3.1", "known_error": "In our tests against HSE06 with spin–orbit coupling, r²SCAN's mean masses were 8% off for the electrons of 12 semiconductors and 13% off for the holes of nine, which were mostly too light."}, "notes": ["A carrier's mass is the harmonic mean over directions.", "The distance to the next band is the least at one k-point, among the states within 0.1 eV of the edge.", "Values are capped at 50 mₑ. A heavier mass is only rough, and the interpolation's noise can make it far too light.", "Coordinates of k are in the reciprocal axes of the conventional cell.", "The remaining notes are on the crystal's structure and ground state.", "The gap in r²SCAN+rVV10 is typically 20 to 30% too narrow, by our tests."], "structure": {"cell": {"a": 6.105, "b": 6.606, "c": 9.243, "beta": 109.57}, "sites": [["Cs", "2e", 0.2463, 0.25, 0.4442], ["Sc", "2e", 0.2795, 0.25, 0.9558], ["Si", "2e", 0.7244, 0.25, 0.8469], ["S", "2e", 0.9196, 0.25, 0.6986], ["S", "2e", 0.9561, 0.25, 0.0722], ["S", "4f", 0.488, 0.0015, 0.8142]], "relaxed_in": "r²SCAN+rVV10", "starting_structure": "a calculated one from the Alexandria database"}, "values": {"electron_mass_mₑ": 1.6, "electron_masses_by_direction_mₑ": {"along b": 0.88, "at 7° from the normal to the bc plane": 1.7, "at 7° from c": 8.9}, "electron_density_of_states_mass_mₑ": 2.1, "effective_density_of_conduction_states_at_300_K_per_cm3": 7.6e+19, "conduction_bottom_at": "zone-boundary point k = (0.5, 0, −0.5)", "distance_to_the_next_conduction_band_eV": 0.26, "hole_mass_mₑ": 1.3, "hole_masses_by_direction_mₑ": {"along b": 0.46, "along a": 9.7, "normal to the ab plane": "over 50"}, "hole_density_of_states_mass_mₑ": 5.5, "effective_density_of_valence_states_at_300_K_per_cm3": 3.2e+20, "valence_top_at": "near k = (0.22, 0, −0.16)", "distance_to_the_next_valence_band_eV": 0.34}, "ground_state": {"method": "r²SCAN+rVV10", "program": "dft", "energy_above_hull_meV_per_atom": 15, "magnetic_order": "none"}, "notes_on_the_results": {"notes": ["Holes, whose edge lies at a point near k = (0.22, 0, −0.16): 0.46 mₑ along b, 9.71 along a and 280 normal to the ab plane, with a harmonic mean of 1.31. Their density-of-states mass, with all bands and valleys, is 5.47 mₑ. At the edge's own wavevector, the next band lies 0.45 eV lower. Among the states within 0.1 eV of the edge, that vertical distance falls to about 0.34 eV."]}, "run_times": {"this_property": ["r²SCAN+rVV10 single point with band energies, 6 runs (14 atoms, 24 k-points): from 7 s (bands at 207 k-points) to 14 s (bands at 258 k-points) on 16 vCPUs, summing to 58 s.", "r²SCAN+rVV10 single point with band energies (14 atoms, 24 k-points, bands at 1 k-point): 9 s on 4 vCPUs (Intel Xeon).", "BoltzTraP2, band interpolation and Boltzmann transport (14 atoms, 5 bands, 733 irreducible k-points): 23 s on 4 vCPUs (Intel Xeon).", "Together these used 18 vCPU-minutes."]}}